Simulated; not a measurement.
{"series": "Selective deposition: a molecule's loss from a layer of AcOH [acetic acid] on bare Cu(111), by each co-reactant", "what_changes": "the co-reactant", "about": "These values are gathered from the members' own records, and the series may have further members that aren't given here. A pair of members is compared in the methods that have both. The methods disagree on it if two put it in opposite orders, each by more than any stated margin, and it's otherwise too close to tell if one is within that margin. Signs are counted likewise. A percentage is null where the mean size is within the margin. Agreement between methods doesn't show that they're right.", "quantities": [{"quantity": "the energy of the fastest reaction's top, from the reactants, in eV", "methods_and_checks": ["Each member is the first loss from one small, full layer, of a molecule from its better-held half (or of the nearest pairs, for a disulfide). A molecule's going back as it came is left out of the losses by heat. Which sorts were searched depends on what lies near those molecules, such as a proton of the face's, so a difference between members may be their packings' doing. A lower path, or another reaction altogether, may exist. Plane-wave PAW DFT on slabs in the DFT code. Learned potentials proposed the structures, r²SCAN+rVV10 converged them, and any other method is a single point on those. Energies have no zero-point terms. The fastest of the searched reactions is taken for each member, by transition-state theory at 250 °C and 10 Pa, so its sort can change along the series. No rate can exceed the gas's collisions with a site. A star marks what is bound to the surface, and an amorphous face is one small patch, whose sites may not be typical. A product can fall back until its by-product leaves, or until a further step uses it up, which is assumed to take a second. An H atom that splits off an arriving molecule on a metal is assumed not to return. This method's transition states missed our check against measurements: r²SCAN+rVV10 put 18 of 19, mostly of small molecules on silicon and metals, lower against the gas than experiments do, and was off by 0.38 eV on average (76% of their mean size, or 3.7 decades in a rate at 250 °C), and rev-vdW-DF2 by 0.30 eV (59%). A second check judged r²SCAN+rVV10's mean errors by pass marks that we fixed beforehand. Its measurements are mostly of small molecules, and its desorptions mostly of weakly bound ones, near 200 K. The 55 free-energy barriers to desorption from metals were 22% off, mostly too high, which passes, but is no better than guessing one value for all (rev-vdW-DF2 was 30% off, mostly too low, and misses). Without Au and Ag r²SCAN+rVV10's error is 32%, which would miss. The 31 on bare oxides and graphite were 18% off, which passes (rev-vdW-DF2 was 29% off, and misses). The 20 prefactors of desorption were 1.5 decades off, mostly too high, which only just passes, but is no better than guessing one value for all. The 16 free-energy barriers to a first reaction on metals were 26% off, mostly too low, which misses (rev-vdW-DF2 was 26% off, mostly too low, and misses). The 14 free-energy barriers to a layer's decomposition on metals were 51% off, mostly too high, which misses, and is no better than guessing one value for all (rev-vdW-DF2 was 50% off, and misses). The worst was four times too high, in a perfect layer that left its fragments no free site, and 3 more layers gave no value. The 10 chances that a precursor reacts at a collision were 4.2 decades off, too high in 8, which misses, and is no better than guessing one value for all (rev-vdW-DF2 was 4.0 decades off, too high in 8, and misses). About half of those references are our estimates from the dose that saturates a face, whereas the calculation is for its best site. The 12 chances that H₂ or CH₄ reacts at a collision with a metal were 1.6 decades off, too high in 12, which passes (rev-vdW-DF2 was 1.0 decades off, too high in 10, and passes). The 43 full layers' densities were 27% off, which misses. On metals the outcome was right for 42 of 43 molecules that react on heating, and 18 of 27 that leave whole, which misses. Another 5 of its slowest cases hadn't ended. No rate was checked for a precursor of Mo, Ru or Hf, on a native oxide, or for any precursor on a layer. These are calculated steps on ideal slabs, and no forecast of whether or where a film grows, even where the methods agree. A rule that we built on such steps called 22 of 50 published cases of selective deposition rightly (44%), where always saying “no selectivity” gets 25."], "members": [{"member": "H₂ [hydrogen]", "note": "C₂H₃O₂* + H₂ → AcOH + H*. A stretch of its way has no located saddle, and a higher one may lie there. Its cell is the wider one. ", "r²SCAN+rVV10": 0.69, "rev-vdW-DF2": 0.73, "optB88-vdW": 0.78}, {"member": "H₂O [water]", "note": "C₂H₃O₂* + H₂O → AcOH + OH*. In r²SCAN+rVV10 its products lie 0.73 eV above that top, which can matter more to its rate. Its cell is the wider one. The face has rearranged under the bound molecule, in that 2 of its Cu–O bonds parted. The binding includes that, and no barrier to it was searched for. ", "r²SCAN+rVV10": -0.05, "rev-vdW-DF2": 0.15, "optB88-vdW": 0.13}, {"member": "NH₃ [ammonia]", "note": "C₂H₃O₂* + NH₃ → AcOH + NH₂*. In r²SCAN+rVV10 its products lie 0.67 eV above that top, which can matter more to its rate. Its cell is the wider one. The face has rearranged under the bound molecule, in that 2 of its Cu–O bonds parted. The binding includes that, and no barrier to it was searched for. ", "r²SCAN+rVV10": 0.28, "rev-vdW-DF2": 0.39, "optB88-vdW": 0.39}], "agreement": {"margin": 0.03, "all methods": {"on_each_member's_sign": {"agree": 2, "disagree": 1}, "on_each_pair's_order": {"agree": 3, "disagree": 0}}, "rev-vdW-DF2 against r²SCAN+rVV10": {"on_each_member's_sign": {"agree": 2, "disagree": 1}, "on_each_pair's_order": {"agree": 3, "disagree": 0}, "mean_difference": 0.117, "mean_absolute_difference_as_percent_of_the_mean_size": 34.3, "mean_absolute_difference_in_changes_between_members_as_percent_of_their_mean_size": 21.6}, "optB88-vdW against r²SCAN+rVV10": {"on_each_member's_sign": {"agree": 2, "disagree": 1}, "on_each_pair's_order": {"agree": 3, "disagree": 0}, "mean_difference": 0.127, "mean_absolute_difference_as_percent_of_the_mean_size": 37.3, "mean_absolute_difference_in_changes_between_members_as_percent_of_their_mean_size": 12.2}}}, {"quantity": "the fastest reaction's barrier from the bound molecule, in eV", "methods_and_checks": ["Each member is the first loss from one small, full layer, of a molecule from its better-held half (or of the nearest pairs, for a disulfide). A molecule's going back as it came is left out of the losses by heat. Which sorts were searched depends on what lies near those molecules, such as a proton of the face's, so a difference between members may be their packings' doing. A lower path, or another reaction altogether, may exist. Plane-wave PAW DFT on slabs in the DFT code. Learned potentials proposed the structures, r²SCAN+rVV10 converged them, and any other method is a single point on those. Energies have no zero-point terms. The fastest of the searched reactions is taken for each member, by transition-state theory at 250 °C and 10 Pa, so its sort can change along the series. No rate can exceed the gas's collisions with a site. A star marks what is bound to the surface, and an amorphous face is one small patch, whose sites may not be typical. A product can fall back until its by-product leaves, or until a further step uses it up, which is assumed to take a second. An H atom that splits off an arriving molecule on a metal is assumed not to return. This method's transition states missed our check against measurements: r²SCAN+rVV10 put 18 of 19, mostly of small molecules on silicon and metals, lower against the gas than experiments do, and was off by 0.38 eV on average (76% of their mean size, or 3.7 decades in a rate at 250 °C), and rev-vdW-DF2 by 0.30 eV (59%). A second check judged r²SCAN+rVV10's mean errors by pass marks that we fixed beforehand. Its measurements are mostly of small molecules, and its desorptions mostly of weakly bound ones, near 200 K. The 55 free-energy barriers to desorption from metals were 22% off, mostly too high, which passes, but is no better than guessing one value for all (rev-vdW-DF2 was 30% off, mostly too low, and misses). Without Au and Ag r²SCAN+rVV10's error is 32%, which would miss. The 31 on bare oxides and graphite were 18% off, which passes (rev-vdW-DF2 was 29% off, and misses). The 20 prefactors of desorption were 1.5 decades off, mostly too high, which only just passes, but is no better than guessing one value for all. The 16 free-energy barriers to a first reaction on metals were 26% off, mostly too low, which misses (rev-vdW-DF2 was 26% off, mostly too low, and misses). The 14 free-energy barriers to a layer's decomposition on metals were 51% off, mostly too high, which misses, and is no better than guessing one value for all (rev-vdW-DF2 was 50% off, and misses). The worst was four times too high, in a perfect layer that left its fragments no free site, and 3 more layers gave no value. The 10 chances that a precursor reacts at a collision were 4.2 decades off, too high in 8, which misses, and is no better than guessing one value for all (rev-vdW-DF2 was 4.0 decades off, too high in 8, and misses). About half of those references are our estimates from the dose that saturates a face, whereas the calculation is for its best site. The 12 chances that H₂ or CH₄ reacts at a collision with a metal were 1.6 decades off, too high in 12, which passes (rev-vdW-DF2 was 1.0 decades off, too high in 10, and passes). The 43 full layers' densities were 27% off, which misses. On metals the outcome was right for 42 of 43 molecules that react on heating, and 18 of 27 that leave whole, which misses. Another 5 of its slowest cases hadn't ended. No rate was checked for a precursor of Mo, Ru or Hf, on a native oxide, or for any precursor on a layer. These are calculated steps on ideal slabs, and no forecast of whether or where a film grows, even where the methods agree. A rule that we built on such steps called 22 of 50 published cases of selective deposition rightly (44%), where always saying “no selectivity” gets 25."], "members": [{"member": "H₂ [hydrogen]", "note": "C₂H₃O₂* + H₂ → AcOH + H*. A stretch of its way has no located saddle, and a higher one may lie there. Its cell is the wider one. ", "r²SCAN+rVV10": 0.73, "rev-vdW-DF2": 0.75, "optB88-vdW": 0.82}, {"member": "H₂O [water]", "note": "C₂H₃O₂* + H₂O → AcOH + OH*. In r²SCAN+rVV10 its products lie 0.73 eV above that top, which can matter more to its rate. Its cell is the wider one. The face has rearranged under the bound molecule, in that 2 of its Cu–O bonds parted. The binding includes that, and no barrier to it was searched for. ", "r²SCAN+rVV10": 0.44, "rev-vdW-DF2": 0.42, "optB88-vdW": 0.43}, {"member": "NH₃ [ammonia]", "note": "C₂H₃O₂* + NH₃ → AcOH + NH₂*. In r²SCAN+rVV10 its products lie 0.67 eV above that top, which can matter more to its rate. Its cell is the wider one. The face has rearranged under the bound molecule, in that 2 of its Cu–O bonds parted. The binding includes that, and no barrier to it was searched for. ", "r²SCAN+rVV10": 0.82, "rev-vdW-DF2": 0.72, "optB88-vdW": 0.75}], "agreement": {"margin": 0.03, "all methods": {"on_each_member's_sign": {"agree": 3, "disagree": 0}, "on_each_pair's_order": {"agree": 2, "disagree": 1}}, "rev-vdW-DF2 against r²SCAN+rVV10": {"on_each_member's_sign": {"agree": 3, "disagree": 0}, "on_each_pair's_order": {"agree": 2, "disagree": 0, "too_close_to_tell": 1}, "mean_difference": -0.0333, "mean_absolute_difference_as_percent_of_the_mean_size": 7.0, "mean_absolute_difference_in_changes_between_members_as_percent_of_their_mean_size": 31.6}, "optB88-vdW against r²SCAN+rVV10": {"on_each_member's_sign": {"agree": 3, "disagree": 0}, "on_each_pair's_order": {"agree": 2, "disagree": 1}, "mean_difference": 0.00333, "mean_absolute_difference_as_percent_of_the_mean_size": 8.5, "mean_absolute_difference_in_changes_between_members_as_percent_of_their_mean_size": 42.1}}}, {"quantity": "the fastest reaction's effective free-energy barrier G at 250 °C and 10 Pa, in eV, such that its rate for a site is (kT/h) exp(−G/kT)", "methods_and_checks": ["Each member is the first loss from one small, full layer, of a molecule from its better-held half (or of the nearest pairs, for a disulfide). A molecule's going back as it came is left out of the losses by heat. Which sorts were searched depends on what lies near those molecules, such as a proton of the face's, so a difference between members may be their packings' doing. A lower path, or another reaction altogether, may exist. Plane-wave PAW DFT on slabs in the DFT code. Learned potentials proposed the structures, r²SCAN+rVV10 converged them, and any other method is a single point on those. Energies have no zero-point terms. The fastest of the searched reactions is taken for each member, by transition-state theory at 250 °C and 10 Pa, so its sort can change along the series. No rate can exceed the gas's collisions with a site. A star marks what is bound to the surface, and an amorphous face is one small patch, whose sites may not be typical. A product can fall back until its by-product leaves, or until a further step uses it up, which is assumed to take a second. An H atom that splits off an arriving molecule on a metal is assumed not to return. This method's transition states missed our check against measurements: r²SCAN+rVV10 put 18 of 19, mostly of small molecules on silicon and metals, lower against the gas than experiments do, and was off by 0.38 eV on average (76% of their mean size, or 3.7 decades in a rate at 250 °C), and rev-vdW-DF2 by 0.30 eV (59%). A second check judged r²SCAN+rVV10's mean errors by pass marks that we fixed beforehand. Its measurements are mostly of small molecules, and its desorptions mostly of weakly bound ones, near 200 K. The 55 free-energy barriers to desorption from metals were 22% off, mostly too high, which passes, but is no better than guessing one value for all (rev-vdW-DF2 was 30% off, mostly too low, and misses). Without Au and Ag r²SCAN+rVV10's error is 32%, which would miss. The 31 on bare oxides and graphite were 18% off, which passes (rev-vdW-DF2 was 29% off, and misses). The 20 prefactors of desorption were 1.5 decades off, mostly too high, which only just passes, but is no better than guessing one value for all. The 16 free-energy barriers to a first reaction on metals were 26% off, mostly too low, which misses (rev-vdW-DF2 was 26% off, mostly too low, and misses). The 14 free-energy barriers to a layer's decomposition on metals were 51% off, mostly too high, which misses, and is no better than guessing one value for all (rev-vdW-DF2 was 50% off, and misses). The worst was four times too high, in a perfect layer that left its fragments no free site, and 3 more layers gave no value. The 10 chances that a precursor reacts at a collision were 4.2 decades off, too high in 8, which misses, and is no better than guessing one value for all (rev-vdW-DF2 was 4.0 decades off, too high in 8, and misses). About half of those references are our estimates from the dose that saturates a face, whereas the calculation is for its best site. The 12 chances that H₂ or CH₄ reacts at a collision with a metal were 1.6 decades off, too high in 12, which passes (rev-vdW-DF2 was 1.0 decades off, too high in 10, and passes). The 43 full layers' densities were 27% off, which misses. On metals the outcome was right for 42 of 43 molecules that react on heating, and 18 of 27 that leave whole, which misses. Another 5 of its slowest cases hadn't ended. No rate was checked for a precursor of Mo, Ru or Hf, on a native oxide, or for any precursor on a layer. These are calculated steps on ideal slabs, and no forecast of whether or where a film grows, even where the methods agree. A rule that we built on such steps called 22 of 50 published cases of selective deposition rightly (44%), where always saying “no selectivity” gets 25."], "members": [{"member": "H₂ [hydrogen]", "note": "C₂H₃O₂* + H₂ → AcOH + H*. A stretch of its way has no located saddle, and a higher one may lie there. In r²SCAN+rVV10 that rate is 10^-4.4 s⁻¹. Its cell is the wider one. ", "r²SCAN+rVV10": 1.81, "rev-vdW-DF2": 1.85, "optB88-vdW": 1.9}, {"member": "H₂O [water]", "note": "C₂H₃O₂* + H₂O → AcOH + OH*. In r²SCAN+rVV10 its products lie 0.73 eV above that top, which can matter more to its rate. In r²SCAN+rVV10 that rate is 10^-0.1 s⁻¹. Its cell is the wider one. The face has rearranged under the bound molecule, in that 2 of its Cu–O bonds parted. The binding includes that, and no barrier to it was searched for. ", "r²SCAN+rVV10": 1.36, "rev-vdW-DF2": 1.52, "optB88-vdW": 1.5}, {"member": "NH₃ [ammonia]", "note": "C₂H₃O₂* + NH₃ → AcOH + NH₂*. In r²SCAN+rVV10 its products lie 0.67 eV above that top, which can matter more to its rate. In r²SCAN+rVV10 that rate is 10^-3.1 s⁻¹. Its cell is the wider one. The face has rearranged under the bound molecule, in that 2 of its Cu–O bonds parted. The binding includes that, and no barrier to it was searched for. ", "r²SCAN+rVV10": 1.67, "rev-vdW-DF2": 1.76, "optB88-vdW": 1.76}], "agreement": {"margin": 0.05, "all methods": {"on_each_member's_sign": {"agree": 3, "disagree": 0}, "on_each_pair's_order": {"agree": 3, "disagree": 0}}, "rev-vdW-DF2 against r²SCAN+rVV10": {"on_each_member's_sign": {"agree": 3, "disagree": 0}, "on_each_pair's_order": {"agree": 3, "disagree": 0}, "mean_difference": 0.0967, "mean_absolute_difference_as_percent_of_the_mean_size": 6.0, "mean_absolute_difference_in_changes_between_members_as_percent_of_their_mean_size": 26.7}, "optB88-vdW against r²SCAN+rVV10": {"on_each_member's_sign": {"agree": 3, "disagree": 0}, "on_each_pair's_order": {"agree": 3, "disagree": 0}, "mean_difference": 0.107, "mean_absolute_difference_as_percent_of_the_mean_size": 6.6, "mean_absolute_difference_in_changes_between_members_as_percent_of_their_mean_size": 11.1}}}]}